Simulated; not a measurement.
{"formula": "ZnGa2O4", "space_group": "Fd-3m", "property": "relaxed structure and ground state", "method": {"name": "PBE0", "program": "dft", "in_general": "The crystal is relaxed with density functional theory in a plane-wave PAW code, using PBE0, a hybrid functional with a quarter of exact exchange, with spin. DFT starts from a learned potential's guess (PET-MAD or PET-OMat) where that lies near the starting structure, and from the starting structure too where the guess goes far. A few collinear magnetic orders are tried wherever a moment survives, and the relaxation keeps the starting symmetry unless such an order lowers it. All this is at 0 K, for perfectly ordered crystals, without zero-point energy, spin–orbit coupling, a Hubbard U or long-range dispersion forces. Here r²SCAN relaxes each crystal first and searches its magnetic orders. PBE0 then relaxes it again on a coarser k-mesh, and its energy is corrected to the usual mesh by the change that r²SCAN shows between the two. In HSE06, where we tested it, that leaves an error of about 2 meV per atom in an insulator, and up to 20 in a metal. Where both functionals give a crystal no moments and a gap of over 0.15 eV, and r²SCAN shows that the coarser mesh displaces its structure, that is corrected in the same way."}, "values": {"volume_Å3_per_atom": 10.33, "density_g_per_cm3": 6.17, "formation_energy_eV_per_atom": -1.904, "band_gap_eV": 5.1, "least_direct_gap_eV": 5.31, "magnetic_order": "none"}, "structure": {"origin_choice": 2, "cell": {"a": 8.334}, "sites": [["Zn", "8a", 0.125, 0.125, 0.125], ["Ga", "16d", 0.5, 0.5, 0.5], ["O", "32e", 0.2619, 0.2619, 0.2619]], "relaxed_in": "PBE0", "starting_structure": "a calculated one from the Materials Project", "before_relaxation": {"space_group": "Fd-3m", "origin_choice": 2, "cell": {"a": 8.342}, "sites": [["Zn", "8a", 0.125, 0.125, 0.125], ["Ga", "16d", 0.5, 0.5, 0.5], ["O", "32e", 0.2615, 0.2615, 0.2615]]}}, "notes_on_the_results": {"notes": ["Relaxed ZnGa₂O₄: space group Fd-3m, 14 atoms in the primitive cell, 10.33 Å³ per atom, 6.17 g/cm³", "Neighbours: Zn has 4 O at 1.98 Å [ZnO₄ tetrahedron]. Ga has 6 O at 1.99 Å [GaO₆ octahedron, angles 84 to 96°]. O has 1 Zn at 1.98 Å and 3 Ga at 1.99 Å. The shortest Ga–Ga distance is 2.95 Å, Zn–Ga 3.45 Å and Zn–Zn 3.61 Å.", "Formation energy: −1.904 eV per atom, from hcp Zn (space group P6_3/mmc), α-Ga (space group Cmce) and O₂ molecules.", "Magnetism: no moments.", "r²SCAN had relaxed the crystal to 10.31 Å³ per atom.", "Band gap (PBE0): 5.10 eV, indirect, from a point near k = (0.56, 0.56, 0) to Γ. The least direct gap is 5.31 eV, at Γ. On this structure r²SCAN's gap is 3.23 eV, and its least direct gap is 3.41 eV. Here k is in the reciprocal axes of the conventional cell."]}, "run_times": {"this_calculation": ["r²SCAN single point, 4 runs (14 atoms): from 2 s (3×3×3 k-mesh) to 11 s (4×4×4 k-mesh, spin-polarised) on 4 vCPUs (Intel Xeon), summing to 22 s.", "r²SCAN relaxation (14 atoms, 4×4×4 k-mesh, 4 steps): 6 s on 4 vCPUs (AMD EPYC).", "PBE0 relaxation (14 atoms, 3×3×3 k-mesh, 4 steps): 2.0 min on 16 vCPUs (Intel Xeon).", "r²SCAN single point with band energies, 2 runs (14 atoms, 4×4×4 k-mesh): 5 s (bands at 9 k-points) and 6 s (bands at 33 k-points) on 4 vCPUs (Intel Xeon).", "PBE0 single point with band energies (14 atoms, 4×4×4 k-mesh, bands at 1 k-point): 27 s on 16 vCPUs (Intel Xeon).", "Together these used 42 vCPU-minutes."]}}